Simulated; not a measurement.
{"formula": "Sc4NiRu2Sn", "space_group": "R-3m", "property": "magnetic moments under pressure", "method": {"name": "r²SCAN, from cells of slightly less and more volume with the shape and atoms relaxed, at 0 K", "program": "dft", "known_error": "In our tests of r²SCAN on three strongly magnetic metals, the net moment's fall with pressure was within 12% of the measured one in two of them, but three times too small in YFe₂, and in 29 crystals whose d ln m/d ln V was 1 or more, another meta-GGA found no magnetic order in half, and typically differed by a factor of two in the rest."}, "notes": ["The values leave out spin–orbit coupling."], "caution": "The crystal's structure or ground state is in some doubt; see the notes after the results.", "values": {"log_moment_slope_with_log_volume": 3.87, "hydrostatic_bulk_modulus_GPa": 122}, "structure": {"cell": {"a": 4.621, "c": 22.778}, "sites": [["Sc", "6c", 0, 0, 0.1167], ["Sc", "6c", 0, 0, 0.3692], ["Ni", "3a", 0, 0, 0], ["Ru", "6c", 0, 0, 0.2494], ["Sn", "3b", 0, 0, 0.5]], "relaxed_in": "r²SCAN", "starting_structure": "a calculated one from the Alexandria database"}, "ground_state": {"method": "r²SCAN", "program": "dft", "energy_above_hull_meV_per_atom": 67, "magnetic_order": "ferromagnetic", "kind_of_order_is_decided_in_this_method": false}, "notes_on_the_results": {"notes": ["With 2% less and more volume (steps of 0.02 in ln V), and the shape and atoms relaxed, in the same magnetic order, the pressure changes by +2.54 and −2.33 GPa, which is a bulk modulus of 122 GPa. Each 1% of volume changes a by 0.32% and c by 0.37%.", "The integral of the spin density's size, which is 0.21 μB per atom, changes by −7.60% when squeezed and by +7.87% when stretched, so d ln m/d ln V is 3.87. The net moment changes by −0.038 and +0.037 μB per formula unit.", "The remaining notes are on the crystal's structure and ground state.", "The magnetic order is undecided, since the lowest states are too close to rank with confidence. DFT often gives a metal weak moments that the real one lacks, so this one's may not be real."]}, "run_times": {"this_property": ["r²SCAN relaxation in a fixed cell, 5 runs (8 atoms, 784 k-points, spin-polarised): from 11 s (1 step) to 26 s (4 steps) on 16 vCPUs (AMD EPYC), summing to 88 s."]}}